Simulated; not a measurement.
{"formula": "SrH2Cl2", "space_group": "C2/m", "property": "Bader charges", "method": {"name": "r²SCAN+rVV10, with Bader's analysis of the density", "program": "our DFT code", "known_error": "In our tests on over 100 crystals, our DFT code's and VASP's mean charges of an element differed by 0.01 e in the median, and by about 0.3 e at most, in perchlorates, where our DFT code's match a calculation with all the electrons."}, "notes": ["A Bader charge is not an oxidation state: in a salt it's usually smaller, and in an alloy it also counts how the atoms share the space.", "Our own script averages the atoms' charges, and gives any maximum of the density on a bond between two like atoms of a non-metal or metalloid to those atoms.", "The remaining notes are on the crystal's structure and ground state.", "The gap in r²SCAN+rVV10 is typically 20 to 30% too narrow, by our tests."], "values": {"mean_charges_e": {"Sr": 1.64, "H": -0.01, "Cl": -0.81}, "mean_basin_volumes_Å3": {"Sr": 19.4, "H": 9.6, "Cl": 36.3}}, "structure": {"cell": {"a": 7.724, "b": 4.424, "c": 7.252, "beta": 109.02}, "sites": [["Sr", "2a", 0, 0, 0], ["H", "4i", 0.4537, 0, 0.5052], ["Cl", "4i", 0.2713, 0, 0.8003]], "relaxed_in": "r²SCAN+rVV10", "starting_structure": "a calculated one from the Alexandria database"}, "ground_state": {"method": "r²SCAN+rVV10", "program": "our DFT code", "energy_above_hull_meV_per_atom": 75, "magnetic_order": "none"}, "notes_on_the_results": {"notes": ["The basins leave out 5% of the cell, where the density is under 0.001 electrons per bohr³."]}, "run_times": {"this_property": ["Our DFT code, r²SCAN+rVV10 single point with Bader charges (5 atoms, 375 k-points): 10 s on 4 vCPUs (Intel Xeon)."]}}